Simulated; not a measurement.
{"material": "amorphous SiO₂/largely crystalline HfO₂ with an oxide layer of Tl, at 3.6×10¹⁴ cations/cm²", "family": "thinner and thicker dipole layers between amorphous silica and largely crystalline hafnia", "design": {"dopant": "Tl", "codopant": null, "share": 50, "cations": 4}, "added_cations_1e14_per_cm2": {"Tl": 3.63}, "method": "Learned potentials made this structure. NEP89 quenched the two films, and PET-MAD relaxed them, and then, with every mass set to 25 u, melted the middle of the stack at 5000 K, held it at 3200 K for 4.5 ps, cooled it to 1400 K in 9 ps and then to 100 K, and relaxed it. r²SCAN at 500 eV (PAW, Γ point, dipole correction) then relaxed it for up to 12 steps, towards 0.12 eV/Å. Atoms tagged 0 stayed where the potentials put them, and those tagged 2 moved as one body. The undoped stacks' and crystalline oxides' values were calculated beforehand in the DFT code, with the same PAW files. A threshold shift is the vacuum step of a blank, which is the same stack with a layer of HfO₂, less this stack's. The blank's layer has as many cations as this one. What HSE06 adds to the blank is taken from a blank with eight. No cell was tested for whether bonds still join the silica to the hafnia.", "check_against_measurements": "At this dose the method failed its check. With La, Al and Y, mean shifts from the blank were 0.165 V off, where predicting no shift gives 0.166, though the three came out in the measured order. From the stack with no layer, which wasn't the check's zero, they were 0.05 V off. The measured values were interpolated or scaled from other doses, and the other elements and quantities are unchecked at this one. No measured shift was compared for Tl.", "limits": "There is no silicon channel, gate metal or fixed charge, and the layer was put at the interface by hand. The potentials have no explicit long-range electrostatics. PET-MAD's energies favour large dipoles more than r²SCAN's do, so it probably exaggerates differences between layers. The slab's free faces can set its gap. The melt's height is fixed by an assumed volume for each oxide, which the added thickness mostly repeats.", "note": "This is one small glass. Its step scatters from glass to glass by 0.6 to 1.2 V, depending on the layer, so only the mean of many is a prediction. A state's shares are as the DFT code divides it among the atoms, and another division would give other shares.", "zero_of_the_shifts": "The blank only adds HfO₂ to HfO₂, which should shift nothing, yet its vacuum step lies 0.21 ± 0.05 V from that of the stack with no layer, for an unknown cause. So the zero of these shifts is unsure by about that much, and those from the blank were mostly more negative than the measured ones.", "threshold_shift_of_all_cells_V": {"mean": -0.675, "standard_error": 0.078, "cells": 127, "mean_from_the_stack_with_no_layer": -0.463}, "r2SCAN": {"vacuum_step_hafnia_less_silica_eV": -0.664, "slab_gap_eV": 3.285, "highest_filled_state_shares": {"O": 0.65, "Si": 0.04, "Hf": 0.0, "Tl": 0.31}, "lowest_empty_state_shares": {"O": 0.37, "Si": 0.02, "Hf": 0.07, "Tl": 0.55}, "threshold_shift_V": -1.582, "largest_force_left_eV_per_angstrom": 0.118, "dopants": {"Tl": {"effective_coordination_number": 5.33, "oxygen_bond_angstrom": 2.802, "share_of_its_oxygens_on_Si": 0.83, "share_of_its_oxygens_on_Hf": 0.43}}, "Si_O_Si_bridges": 42, "oxygens_on_one_Si": 12, "O_O_bonds": 0}, "structure_from_the_learned_potentials": {"cell_angstrom": [10.5, 10.5, 28.0], "elements": "O O O O Si Si O Si Si Si Si O O Si O O O O Si O O O Si O O O Si Si O Si Si Si Si O O O O Si O O O Si O Si O O O O Si O O O O O O Si Si O Si O O O O O Si O O O O Si O O Hf O O O O O O O O O O O O O O Hf O Hf O Hf O O Hf O O O O O Hf Hf O Hf O O O O O Hf O Hf Hf Hf O Hf O Hf O Hf O O O O O O Hf Hf Hf O Hf O O O Hf Hf Hf O O O O Hf Hf O Tl Tl Tl O O Tl", "tags": "111001101011111101001001001001000101011101111011100000110100111010100101112111121122211222112212121121212222222112221212121211122212112121121112111111", "positions_angstrom": [[1.31, 2.951, 10.574], [10.233, 6.55, 14.025], [4.189, 4.571, 12.118], [1.158, 9.436, 7.3], [10.282, 9.322, 8.106], [7.793, 5.069, 11.414], [4.291, 0.408, 14.175], [3.871, 9.848, 6.614], [4.04, 1.601, 13.038], [7.702, 5.45, 6.565], [3.7, 0.228, 9.514], [4.095, 6.814, 10.801], [1.776, 5.426, 11.158], [9.533, 7.081, 12.677], [4.368, 8.279, 14.411], [7.842, 8.284, 17.06], [6.388, 6.367, 6.366], [0.299, 0.561, 11.634], [8.786, 3.986, 8.958], [4.925, 8.612, 6.444], [10.289, 4.544, 9.285], [4.45, 1.598, 8.935], [5.206, 7.167, 7.127], [8.472, 9.838, 11.609], [5.641, 7.363, 8.692], [8.546, 9.056, 5.526], [3.898, 6.712, 14.545], [4.771, 2.083, 7.422], [7.656, 3.997, 5.831], [1.276, 4.46, 9.912], [1.164, 9.407, 5.688], [3.706, 4.853, 8.022], [9.131, 0.048, 5.929], [4.87, 4.913, 9.166], [3.899, 6.18, 7.087], [8.073, 3.811, 10.391], [9.299, 10.493, 7.559], [7.019, 9.753, 17.049], [6.333, 9.626, 13.118], [7.32, 4.433, 12.803], [9.624, 7.906, 7.645], [10.039, 9.66, 11.226], [2.901, 6.525, 13.237], [7.929, 9.33, 13.103], [4.498, 10.275, 10.783], [0.422, 7.996, 5.28], [2.136, 0.635, 9.795], [6.672, 6.052, 10.781], [5.354, 6.305, 9.889], [3.931, 3.467, 7.19], [6.352, 2.299, 7.29], [4.395, 0.877, 6.379], [0.125, 0.099, 5.222], [2.744, 9.601, 5.429], [8.091, 7.706, 13.085], [1.581, 1.416, 11.051], [9.46, 7.758, 6.01], [10.469, 8.279, 12.023], [7.792, 2.586, 6.636], [8.871, 6.288, 5.79], [7.922, 0.619, 17.007], [8.831, 9.991, 14.224], [9.202, 5.879, 11.633], [8.246, 1.367, 5.647], [5.286, 9.587, 14.345], [8.867, 2.793, 7.848], [5.412, 2.138, 12.434], [2.251, 5.004, 8.721], [7.91, 5.144, 8.171], [3.258, 5.836, 11.795], [3.472, 9.816, 8.202], [10.349, 9.382, 9.69], [4.31, 2.152, 15.99], [3.073, 6.444, 15.898], [1.398, 9.528, 22.775], [0.643, 4.477, 15.811], [3.04, 5.812, 18.882], [8.313, 9.668, 19.226], [8.056, 6.425, 19.031], [6.64, 6.03, 22.778], [6.021, 4.616, 17.995], [5.483, 2.209, 17.765], [1.712, 7.778, 20.958], [9.456, 9.533, 22.725], [9.452, 6.037, 22.732], [10.419, 6.917, 17.36], [3.299, 2.412, 19.21], [5.493, 0.78, 22.346], [4.243, 4.287, 20.765], [8.085, 6.033, 21.256], [6.108, 9.795, 15.697], [9.855, 5.867, 15.86], [4.243, 0.78, 20.76], [6.968, 4.282, 20.962], [0.948, 2.833, 16.919], [6.967, 0.781, 20.962], [0.733, 1.612, 18.497], [4.199, 6.04, 22.723], [9.397, 2.682, 16.942], [3.72, 2.824, 14.145], [5.497, 4.282, 22.349], [4.605, 0.608, 18.774], [6.967, 7.782, 20.964], [4.13, 4.103, 18.624], [1.716, 0.78, 20.958], [9.495, 0.782, 20.772], [9.454, 2.531, 22.726], [6.642, 9.532, 22.778], [1.713, 4.284, 20.952], [2.831, 9.529, 21.242], [4.2, 9.533, 22.715], [9.295, 0.929, 18.602], [1.765, 10.402, 17.552], [0.25, 0.78, 22.353], [9.494, 4.284, 20.773], [5.492, 7.781, 22.35], [1.382, 1.263, 15.911], [0.251, 4.28, 22.353], [6.149, 2.953, 15.383], [0.248, 7.779, 22.356], [2.104, 8.743, 16.61], [1.397, 6.026, 22.776], [5.142, 7.368, 17.453], [1.397, 2.534, 22.769], [3.685, 0.554, 16.968], [10.47, 9.672, 18.066], [7.362, 3.08, 17.219], [2.833, 6.031, 21.244], [8.083, 9.532, 21.254], [4.2, 2.532, 22.714], [5.544, 3.986, 13.528], [6.641, 2.531, 22.773], [5.97, 9.848, 18.272], [3.023, 9.638, 19.02], [8.085, 2.531, 21.252], [9.362, 8.038, 18.651], [2.832, 2.533, 21.24], [3.117, 3.484, 16.88], [7.98, 2.451, 19.075], [9.495, 7.778, 20.772], [5.151, 5.702, 14.498], [3.226, 7.412, 17.615], [6.845, 6.4, 17.507], [4.242, 7.78, 20.762], [8.96, 1.778, 14.259], [6.624, 0.959, 10.425], [1.411, 9.36, 14.236], [8.032, 5.125, 16.364], [2.623, 1.43, 12.295], [1.236, 3.9, 13.431]]}, "structure_after_r2SCAN": {"cell_angstrom": [10.5, 10.5, 28.0], "elements": "O O O O Si Si O Si Si Si Si O O Si O O O O Si O O O Si O O O Si Si O Si Si Si Si O O O O Si O O O Si O Si O O O O Si O O O O O O Si Si O Si O O O O O Si O O O O Si O O Hf O O O O O O O O O O O O O O Hf O Hf O Hf O O Hf O O O O O Hf Hf O Hf O O O O O Hf O Hf Hf Hf O Hf O Hf O Hf O O O O O O Hf Hf Hf O Hf O O O Hf Hf Hf O O O O Hf Hf O Tl Tl Tl O O Tl", "tags": "111001101011111101001001001001000101011101111011100000110100111010100101112111121122211222112212121121212222222112221212121211122212112121121112111111", "positions_angstrom": [[1.225, 2.958, 10.503], [9.942, 6.811, 14.218], [4.066, 4.63, 12.239], [1.158, 9.436, 7.3], [10.282, 9.322, 8.106], [7.714, 5.055, 11.476], [3.88, 0.311, 14.12], [3.871, 9.848, 6.614], [3.762, 1.698, 13.287], [7.702, 5.45, 6.565], [3.714, 0.221, 9.522], [4.057, 6.791, 10.748], [1.723, 5.429, 11.154], [9.319, 7.2, 12.78], [4.429, 8.332, 14.519], [7.3, 8.794, 17.411], [6.388, 6.367, 6.366], [0.242, 0.588, 11.614], [8.786, 3.986, 8.958], [4.925, 8.612, 6.444], [10.267, 4.602, 9.261], [4.45, 1.598, 8.935], [5.206, 7.167, 7.127], [8.377, 9.989, 11.684], [5.641, 7.363, 8.692], [8.546, 9.056, 5.526], [3.693, 6.89, 14.503], [4.771, 2.083, 7.422], [7.656, 3.997, 5.831], [1.246, 4.479, 9.896], [1.164, 9.407, 5.688], [3.706, 4.853, 8.022], [9.131, 0.048, 5.929], [4.88, 4.9, 9.156], [3.899, 6.18, 7.087], [8.097, 3.848, 10.423], [9.299, 10.493, 7.559], [6.47, 10.25, 17.338], [6.275, 9.917, 13.36], [7.113, 4.433, 12.832], [9.624, 7.906, 7.645], [9.922, 9.718, 11.237], [2.82, 6.753, 13.114], [7.83, 9.492, 13.188], [4.546, 10.238, 10.754], [0.422, 7.996, 5.28], [2.168, 0.634, 9.874], [6.643, 6.054, 10.79], [5.341, 6.299, 9.877], [3.931, 3.467, 7.19], [6.352, 2.299, 7.29], [4.395, 0.877, 6.379], [0.125, 0.099, 5.222], [2.744, 9.601, 5.429], [7.862, 7.859, 13.068], [1.522, 1.461, 11.059], [9.46, 7.758, 6.01], [10.291, 8.335, 12.068], [7.792, 2.586, 6.636], [8.871, 6.288, 5.79], [7.403, 1.105, 17.315], [8.806, 10.022, 14.327], [9.08, 5.89, 11.843], [8.246, 1.367, 5.647], [5.099, 9.788, 14.47], [8.867, 2.793, 7.848], [5.194, 2.2, 12.778], [2.251, 5.004, 8.721], [7.91, 5.144, 8.171], [3.188, 5.889, 11.778], [3.472, 9.816, 8.202], [10.257, 9.399, 9.704], [3.857, 2.758, 16.37], [2.593, 6.77, 15.69], [0.849, 10.113, 23.123], [0.118, 4.938, 16.204], [2.52, 6.276, 19.083], [7.795, 10.2, 19.557], [7.521, 6.973, 19.373], [6.091, 6.615, 23.126], [5.59, 5.115, 18.359], [4.968, 2.76, 18.153], [1.163, 8.363, 21.306], [8.906, 10.118, 23.073], [8.903, 6.622, 23.08], [9.877, 7.432, 17.615], [2.738, 2.99, 19.529], [4.944, 1.365, 22.694], [3.693, 4.872, 21.113], [7.535, 6.619, 21.604], [5.702, 10.231, 15.895], [9.381, 6.356, 16.109], [3.693, 1.366, 21.108], [6.419, 4.867, 21.31], [0.473, 3.316, 17.338], [6.418, 1.367, 21.31], [0.251, 2.036, 18.85], [3.649, 6.625, 23.071], [8.923, 3.152, 17.356], [3.42, 2.897, 14.388], [4.947, 4.867, 22.697], [4.027, 1.145, 19.112], [6.417, 8.367, 21.312], [3.686, 4.624, 19.008], [1.166, 1.365, 21.306], [8.946, 1.367, 21.12], [8.905, 3.117, 23.074], [6.092, 10.117, 23.126], [1.164, 4.869, 21.3], [2.281, 10.115, 21.59], [3.65, 10.118, 23.063], [8.792, 1.438, 18.952], [1.25, 10.836, 17.814], [-0.299, 1.365, 22.701], [8.945, 4.869, 21.121], [4.943, 8.366, 22.698], [0.806, 1.786, 16.243], [-0.299, 4.866, 22.701], [5.783, 3.317, 15.719], [-0.301, 8.364, 22.704], [1.739, 9.14, 16.952], [0.848, 6.612, 23.124], [4.599, 7.675, 17.522], [0.848, 3.119, 23.117], [3.151, 1.151, 17.245], [9.921, 10.164, 18.276], [6.89, 3.569, 17.571], [2.284, 6.617, 21.592], [7.533, 10.117, 21.602], [3.651, 3.118, 23.062], [5.372, 4.066, 13.697], [6.092, 3.116, 23.121], [5.365, 10.365, 18.505], [2.402, 10.396, 19.404], [7.536, 3.116, 21.6], [8.829, 8.568, 18.975], [2.282, 3.118, 21.588], [2.681, 4.107, 17.175], [7.46, 2.949, 19.426], [8.946, 8.364, 21.12], [4.809, 5.745, 14.644], [2.688, 7.53, 17.493], [6.378, 6.874, 17.792], [3.693, 8.365, 21.11], [8.624, 1.844, 14.815], [6.469, 1.195, 10.704], [1.029, 9.548, 14.396], [7.57, 5.632, 16.661], [2.462, 1.63, 12.356], [1.003, 4.343, 13.767]]}, "run_times": ["melt and quench of 2 cells with the learned potential PET-MAD, 64 runs (150 atoms): 1,851 to 4,333 s each on 4 vCPUs (AMD EPYC, Intel Xeon).", "r²SCAN relaxation, 127 runs (150 atoms): 107 to 1,980 s each on 16 vCPUs (AMD EPYC, Intel Xeon).", "HSE06 single point, 4 runs (150 atoms): 478 to 861 s each on 16 vCPUs (AMD EPYC, Intel Xeon)."]}